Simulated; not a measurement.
{"formula": "GaAtBr", "space_group": "P1", "property": "relaxed structure and formation energy", "method": {"name": "r²SCAN+rVV10", "program": "our DFT code", "known_error": "On crystals of molecules or chains in our tests, it missed measured formation enthalpies by 0.07 eV per atom and volumes by 3% on average."}, "notes": ["The values with spin–orbit coupling rest on a further run, with no atom moved. All the others leave it out. In our tests on six compounds, our DFT code and VASP differed by 0.01 eV per atom on average in the coupling's effect on the formation energy.", "The hull is built from a list of measured and predicted phases of these elements, in the same method. Most of those were relaxed by a learned potential and then loosely by DFT, which in a few left the potential's cell as it was.", "A label such as Ga1 counts that element's sites, in the structure's order.", "Our list of phases has no other structure of this formula, so none was compared.", "Nearly all the compounds of At from which the hull is built are copies of like elements' compounds, so a missing competing phase is likelier than usual.", "Spin–orbit coupling, left out unless a result names it, is strong in At. In our r²SCAN tests it raised four astatides' formation energies by 0.2 eV per At atom, lowered KAtF₄'s by as much, and narrowed the astatides' gaps by up to 0.9 eV.", "Astatine has no stable isotope, so this crystal is radioactive.", "The gap in r²SCAN+rVV10 is typically 20 to 30% too narrow, by our tests.", "With spin–orbit coupling a gap in r²SCAN+rVV10 is usually too narrow, so it needn't be nearer the real one than the gap without."], "structure": {"cell": {"a": 5.268, "b": 6.643, "c": 6.836, "alpha": 81.79, "beta": 82.7, "gamma": 82.27}, "sites": [["Ga", "1a", 0, 0, 0], ["Ga", "1a", 0.3281, 0.147, 0.1321], ["At", "1a", 0.1394, 0.7257, 0.7577], ["At", "1a", 0.6667, 0.84, 0.3075], ["Br", "1a", 0.22, 0.3824, 0.3585], ["Br", "1a", 0.6653, 0.2678, 0.8627]], "relaxed_in": "r²SCAN+rVV10", "before_relaxation": {"source": "a guess, made by putting other elements into another crystal's structure, with its cell estimated from like compounds, by learned potentials and a fit to DFT's volumes", "space_group": "P1", "cell": {"a": 5.191, "b": 7.053, "c": 7.307, "alpha": 87.54, "beta": 81.3, "gamma": 81.75}, "sites": [["Ga", "1a", 0, 0, 0], ["Ga", "1a", 0.3103, 0.1507, 0.1338], ["At", "1a", 0.1262, 0.7278, 0.7587], ["At", "1a", 0.6469, 0.8725, 0.2954], ["Br", "1a", 0.1804, 0.3967, 0.3411], ["Br", "1a", 0.659, 0.2488, 0.8878]]}}, "values": {"formation_energy_eV_per_atom": -0.563, "energy_above_hull_meV_per_atom": 14, "band_gap_eV": 1.89, "gap_is_direct": false, "least_direct_gap_eV": 1.98, "density_g_per_cm3": 5.12, "volume_Å3_per_atom": 38.87, "magnetic_order": "none", "formation_energy_with_spin_orbit_eV_per_atom": -0.514, "band_gap_with_spin_orbit_eV": 1.32, "least_direct_gap_with_spin_orbit_eV": 1.32, "dimensions_of_bonding": 1, "is_polar": true, "nearest_neighbours_Å": {"Ga–Br": 2.32, "Ga–Ga": 2.42, "Ga–At": 2.61}, "neighbours": {"Ga1": "1 Ga at 2.42 Å, 1 Br at 2.50 Å and 2 At at 2.61 and 2.75 Å [GaBrAt₂, with angles of 94, 108 and 110°]", "Ga2": "2 Br at 2.32 and 2.51 Å, 1 Ga at 2.42 Å and 1 At at 2.77 Å [GaBr₂At, with angles of 94, 106 and 111°]", "At1": "1 Ga at 2.61 Å", "At2": "2 Ga at 2.75 and 2.77 Å (81° apart)", "Br1": "1 Ga at 2.32 Å", "Br2": "2 Ga at 2.50 and 2.51 Å (91° apart)"}, "lowest_mixture_of_other_formulas": [{"formula": "GaBr2", "space_group": "C2/m", "share_of_atoms": 0.5, "formation_energy_eV_per_atom": -0.838, "structure_is_from": "Alexandria"}, {"formula": "GaAt3", "space_group": "P2_1/c", "share_of_atoms": 0.333, "formation_energy_eV_per_atom": -0.352, "structure_is_by_analogy": true}, {"formula": "GaAt", "space_group": "C2/m", "share_of_atoms": 0.167, "formation_energy_eV_per_atom": -0.243, "structure_is_by_analogy": true}], "energy_above_that_mixture_meV_per_atom": 14}, "notes_on_the_results": {"notes": ["DFT reaches this structure both by itself and after a learned potential has taken the relaxation's first steps. No distortion of lower symmetry was looked for, except any that an order of spins or orbitals brings, so the crystal may be unstable against one.", "The strongest bonds, judged by their lengths, form chains, and the shortest contact between those is At–Br at 3.75 Å.", "The formation energy is relative to α-Ga, solid At₂ (a calculated form, as the solid has never been made) and solid Br₂.", "No moments survive from a start with parallel spins.", "The band gap is indirect, from the zone-boundary point k = (0.5, 0, 0.5) to a point near k = (0.24, 0.26, 0.23). The least direct gap lies at a point near k = (0.26, 0.24, 0.27). Here k is in the reciprocal axes of the conventional cell."]}, "run_times": {"relaxation_and_ground_state": ["The learned potential PET-MAD, first guess at the structure, which DFT may not use (6 atoms): 8 s on 4 vCPUs (AMD EPYC).", "Our DFT code, r²SCAN+rVV10 single point, 3 runs (6 atoms): from 19 s (36 k-points) to 2.4 min (40 k-points, spin-polarised) on 4 vCPUs, summing to 4.1 min.", "Our DFT code, r²SCAN+rVV10 relaxation, unconverged, 3 runs (6 atoms, 30 steps): from 3.4 min to 9.8 min (both of those: 45 k-points) on 16 vCPUs (Intel Xeon), summing to 23 min.", "Our DFT code, r²SCAN+rVV10 relaxation, 3 runs (6 atoms, 2 steps): from 17 s (45 k-points) to 40 s (175 k-points) on 16 vCPUs (Intel Xeon), summing to 77 s.", "Our DFT code, r²SCAN+rVV10 relaxation, 2 runs (6 atoms, 24 k-points): 3.1 min (10 steps) and 8.3 min (30 steps) on 4 vCPUs.", "Our DFT code, r²SCAN+rVV10 single point with band energies (6 atoms, 45 k-points, bands at 156 k-points): 14 s on 16 vCPUs (AMD EPYC).", "Our DFT code, r²SCAN+rVV10 single point with band energies, 2 runs (6 atoms, 45 k-points): 22 s (bands at 30 k-points) and 1.7 min (bands at 74 k-points) on 4 vCPUs.", "Our DFT code, r²SCAN+rVV10+SOC single point with band energies, 2 runs (6 atoms, 36 k-points): 46 s (bands at 14 k-points) and 4.0 min (with a search for the band edges over many further k-points) on 16 vCPUs (Intel Xeon).", "Together these used 8.9 vCPU-hours."]}}